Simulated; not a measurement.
{"step": "Ni(tmeda)Cl2* → Ni(CH3N(CH2)CH2CH2N(CH3)CH3)Cl2* + H*", "covered_by": "Al*, 20 in the cell, or 12.2 a nm²", "abbreviations": {"tmeda": "tetramethylethylenediamine, C6H16N2"}, "face": "NiAl(110)", "about": "Part of a network of reactions for the thermal atomic layer deposition of NiAl on itself. The slab was cut from the crystal at rev-vdW-DF2's lattice (a = 2.881 Å), and is 6.2 Å thick, with its lowest 50% of atoms held and Al and Ni outermost. In rev-vdW-DF2 it had the lowest surface energy of 8 endings of 5 low-index faces that aren't polar, each in its smallest cell, at chemical potentials midway between those of the film's equilibria with its two neighbouring solids. In rev-vdW-DF2's tests of this slab with Cl, CO and an adatom, a finer k-mesh than the energies' moved an energy of adsorption by up to 0.02 eV (1.2%), a wider cell (where the site was the same) by 0.01 eV (1.1%), and more held layers by 0.04 eV (2.9%), where the percentages are of those energies' mean size.", "method": "Plane-wave PAW DFT in our DFT code. rev-vdW-DF2 made the structures and vibrations, from starts that learned potentials proposed, and r²SCAN+rVV10, optB88-vdW and RPBE are single points on those structures. optB88-vdW is close kin to rev-vdW-DF2, so their agreement shows little. RPBE has no dispersion, so it binds large fragments too weakly, to the slab and to each other. A star marks what is adsorbed. Energies are electronic, with no zero-point energy unless they say so. PET-MAD ran with D3 dispersion. The slab is Al56Ni56, with its lowest 56 atoms held, in a cell of 1.64 nm² by 27.5 Å, with a dipole correction. Its k-mesh is 2×2 shifted for structures and 3×3 for energies, which are extrapolated from a Gaussian smearing of 0.2 eV. Each energy had a search for lower electronic states. rev-vdW-DF2's also tested for a magnet, and the other methods have spin only where it found one. In a bond or a structure the slab's atoms are marked (s) and the layer's (l), and z is from the slab's highest atom under the layer alone. Atoms count as bonded within 1.22 times the sum of their covalent radii plus 0.1 Å, and hollows of different stacking aren't told apart. Wavenumbers are with the slab held still, so by the reduced mass the stretch of a bond to one of its atoms is too low, by up to about half where that atom is much the lighter. The layer is held still too, so the stretch of a heavy atom's bond to one of its light atoms can be several times too low. The layer serves as the surface. Its atoms stay near their places in the lowest arrangement found in which all touch the slab, and none of the slab's moves by over about 1.8 Å. Each energy is taken against that layer alone. Whatever the equation names is added to the whole layer. Whether such a layer would form, or last at a process's temperature, isn't tested here. Each reactant and product is at its lowest found, in a cell of its own with the whole layer. But Ni(tmeda)Cl2* was sought by landing the free molecule, so a lower form may lie behind a barrier. A path may pass through such a form, and the values still count from the given one.", "the_layer_alone_in_rev-vdW-DF2": {"copies_by_their_bonds": {"Al to 1 Al and 2 Ni": 10, "Al to 2 Al and 1 Ni": 6, "Al to 2 Al and 2 Ni": 4}, "contacts_of_bonding_length_between_copies": {"Al–Al": 47}}, "search": "The learned potential PET-MAD began 18 scans and 40 guesses with the bonds half made, and refined the lowest. DFT tried 2 of its lowest paths, and a lower one may exist. Moves between sites are taken to be faster than the step.", "known_errors": ["Against 15 barriers of small molecules on Ru, Rh, Ir and NiAl, derived from measurements (three are those of functionals that match molecular beams, one of them RPBE), the mean absolute error was 0.41 eV (46% of the mean size) in rev-vdW-DF2, 0.50 (55%) in r²SCAN+rVV10, 0.35 (39%) in optB88-vdW and 0.16 (18%) in RPBE. On average rev-vdW-DF2 put the 7 from the gas 0.56 eV (77%) too low, the 5 splittings on the surface 0.29 eV (31%) too low and the 3 recombinations 0.28 eV (22%) too high. In rev-vdW-DF2, 29 differences between them of over 0.2 eV (0.87 on average) were 58% off, and 86% had the right sign. So rev-vdW-DF2 missed our pass mark (0.2 eV and 25%, with differences under 50% off and 85% right in sign). RPBE met it. Trends between faces are barely tested. No measured case had a halogen, a precursor or a large ligand, or was on Mo or a silicide.", "In all 26 whole reactions that were checked against tabulated enthalpies (of metal halides, carbonyls and RuO₄), all four methods put the way from the gaseous precursor to the film too far uphill, by a mean 1.6 to 1.9 eV a molecule (47% to 57% of the mean size). Their spread doesn't show this error, and how it's shared among the steps is unknown.", "That check is of clean faces. Among spectators only two values were checked, water's binding among O on Ru and CO's barrier to burning among O on Rh (with 0.44 of a layer, against the measured 0.5), and the mean absolute error was 0.18 eV (20% of the mean size) in rev-vdW-DF2, 0.33 (37%) in r²SCAN+rVV10, 0.18 (21%) in optB88-vdW and 0.27 (30%) in RPBE. These are too few for a pass.", "A lower arrangement may exist. A fragment that is no step's reactant has seldom had such a start.", "Of 161 random states and tops on covered faces, a search twice as long from another seed found one lower by over 0.1 eV for 29 (18%), by 1.12 eV at most, and only a higher one for 25. It found one for 1 of the 2 that had none.", "In 14 random cases with no spin in the narrower cells, VASP's r²SCAN+rVV10 gave the saddles' heights over their two ends within 0.008 eV of this program's on average (1.0% of their mean size), and 0.04 eV at worst."], "outcome": "On the lowest proposed path DFT couldn't converge this step's saddle, so the barrier is only an estimate, which may be too high or too low. The top is no stationary point: DFT relaxed it with its reacting coordinates held where PET-MAD's path was highest, and with springs on any other bond within the adsorbate that was about to part. ", "top_above_the_reactants_eV": {"clean": {"rev-vdW-DF2": 1.34, "r²SCAN+rVV10": 1.31, "optB88-vdW": 1.43, "RPBE": 1.69}}, "top_above_the_free_molecule_eV": {"clean": {"rev-vdW-DF2": -0.27, "r²SCAN+rVV10": -0.14, "optB88-vdW": -0.33, "RPBE": 1.6}}, "in_rev-vdW-DF2": {"apart": {"Ni(tmeda)Cl2*": "Cl to 1 Al (×2)"}, "at_the_top": {"bonds_to_the_slab_Å": {"Ni1–Al(l)": [2.39, 2.6], "C22–Al(l)": [2.03], "H23–Al(l)": [1.77, 1.81], "Cl26–Al(l)": [2.43, 2.45], "Cl27–Al(l)": [2.25]}, "own_bonds_Å": {"Ni1–N6": 2.2, "C2–N6": 1.48, "N6–C7": 1.48, "N6–C11": 1.48, "C11–C14": 1.51, "Ni1–N17": 2.17, "C14–N17": 1.49, "N17–C18": 1.48, "N17–C22": 1.51, "Ni1–Cl26": 2.52, "Ni1–Cl27": 2.51}, "bader_charge_e": -2.86, "bader_charges_e": {"Ni1": -0.03, "C2": 0.3, "N6": -0.94, "C7": 0.3, "C11": 0.31, "C14": 0.3, "N17": -0.9, "C18": 0.29, "C22": -0.27, "Cl26": -0.86, "Cl27": -0.8}, "work_function_eV": {"the_layer_alone": 4.48, "with_it": 3.41}, "moment_of_the_cell_μB": 0.78, "wavenumbers_cm-1": "61i 42 49 71 79 92 106 115 121 140 161 175 182 202 206 224 239 255 257 273 287 333 387 394 421 444 470 489 521 601 641 758 783 889 932 945 994 1004 1039 1058 1060 1082 1103 1118 1156 1179 1180 1191 1227 1243 1269 1275 1332 1365 1390 1392 1408 1417 1423 1428 1431 1440 1442 1448 1456 1460 2787 2874 2878 2880 2888 2890 2894 2982 3003 3004 3006 3029 3043 3057 3065", "structure_Å": "Ni1 0.00 0.00 3.92; C2 -0.56 2.14 5.94; H3 0.41 2.51 5.60; H4 -0.77 2.53 6.95; H5 -1.32 2.51 5.24; N6 -0.58 0.66 5.93; C7 -1.88 0.18 6.43; H8 -2.69 0.64 5.86; H9 -1.95 -0.91 6.31; H10 -2.01 0.45 7.50; C11 0.49 0.13 6.81; H12 0.55 0.73 7.74; H13 0.20 -0.88 7.12; C14 1.82 0.13 6.11; H15 2.61 -0.23 6.80; H16 2.09 1.16 5.81; N17 1.82 -0.70 4.87; C18 1.65 -2.12 5.26; H19 1.66 -2.75 4.37; H20 2.47 -2.43 5.93; H21 0.69 -2.28 5.76; C22 3.17 -0.53 4.23; H23 3.07 -1.91 3.20; H24 3.90 -1.19 4.75; H25 3.48 0.50 4.50; Cl26 -2.30 0.80 3.29; Cl27 -1.08 -2.25 3.66; Al(l) -1.31 -0.91 1.87; Al(l) 0.93 0.83 1.89; Al(l) 3.52 -0.44 2.23; Al(l) 3.32 -3.16 1.98; Al(l) -3.44 2.47 1.89"}}, "notes": ["Each method takes the free molecule at its own lowest spin, with 0 unpaired electrons in rev-vdW-DF2, but 2 in r²SCAN+rVV10 and 2 in RPBE. On the surface they all began from rev-vdW-DF2's spin, so one that favours another may bind it too weakly, by up to several tenths of an eV.", "Ni(tmeda)Cl2* is taken as it lands from the gas, with no full bond from its Ni to the slab. A form with one may be much lower, and may be the one in which it lands on another face.", "The two faces' tops are bound in unlike ways, so their difference includes a change of path."], "doubts": ["Some of these results are doubtful; see the notes after them."], "notes_on_the_results": {"doubts": ["In rev-vdW-DF2 2 of 4 starts of Ni(tmeda)Cl2* didn't stay as they were. The lowest of those became Ni(tmeda)Cl* + Cl*, 2.03 eV below the given state, which may be short-lived.", "On PET-MAD 18 of 112 starts of Ni(tmeda)Cl2* broke up, so it may split as it lands. Its state is only the lowest that stayed whole.", "Another path has a saddle in rev-vdW-DF2, at +0.93 eV from this top."]}, "run_times": ["a search for a fragment's layers with the learned potential PET-MAD (146 atoms): 3,855 s on 16 vCPUs (AMD EPYC).", "anneals by molecular dynamics, and relaxations with a learned potential, and not DFT (132 atoms): 59 s on one shared H100.", "relaxations with a learned potential, and not DFT (132 atoms): 1 s on one shared H100.", "rev-vdW-DF2 relaxation of a slab in our DFT code, 5 runs (132 atoms): 71 to 127 s each on 16 vCPUs (AMD EPYC).", "rev-vdW-DF2 single point on a slab in our DFT code, with a search for lower electronic states, 3 runs (132 atoms): 49 to 558 s each on 16 vCPUs (AMD EPYC).", "a search for a fragment's poses with the learned potential PET-MAD (159 atoms): 1,999 s on 16 vCPUs (AMD EPYC).", "a search for a step's saddles with the learned potential PET-MAD (159 atoms): 4,063 s on 16 vCPUs (AMD EPYC).", "rev-vdW-DF2 search for a saddle and its ends in our DFT code, with the learned potential PET-MAD choosing the steps (159 atoms): 9,666 s on 16 vCPUs (Intel Xeon).", "r²SCAN+rVV10 single point on a slab in our DFT code, with a search for lower electronic states (132 atoms): 943 s on 16 vCPUs (Intel Xeon).", "optB88-vdW single point on a slab in our DFT code, with a search for lower electronic states (132 atoms): 141 s on 16 vCPUs (Intel Xeon).", "RPBE single point on a slab in our DFT code, with a search for lower electronic states (132 atoms): 125 s on 16 vCPUs (Intel Xeon).", "rev-vdW-DF2 single point on a slab in our DFT code, with a search for lower electronic states (159 atoms): 398 s on 32 vCPUs (Intel Xeon).", "r²SCAN+rVV10 single point on a slab in our DFT code, with a search for lower electronic states (159 atoms): 1,059 s on 32 vCPUs (Intel Xeon).", "optB88-vdW single point on a slab in our DFT code, with a search for lower electronic states (159 atoms): 275 s on 32 vCPUs (AMD EPYC).", "RPBE single point on a slab in our DFT code, with a search for lower electronic states (159 atoms): 198 s on 32 vCPUs (AMD EPYC).", "rev-vdW-DF2 force constants of an adsorbate by finite differences in our DFT code, 5 runs (159 atoms): 2,567 to 5,864 s each on 16 vCPUs (AMD EPYC, Intel Xeon)."]}